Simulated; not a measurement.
{"formula": "AgRhS2", "space_group": "R-3m", "property": "Seebeck coefficient against doping and temperature", "of": {"carriers": "electrons"}, "method": {"name": "Boltzmann equation at a constant relaxation time, on HSE06's bands with spin–orbit coupling, as our own script fitted them to its levels and r²SCAN's", "program": "The DFT code and BoltzTraP2 26.3.1", "known_error": "In our tests on 16 doped crystals with gaps under 1 eV in r²SCAN, it missed 66 measured coefficients by 20 μV/K in the median, and nine in ten by under 70."}, "notes": ["BoltzTraP2 interpolated the bands from 403 k-points that symmetry leaves distinct, and misses further points near the edges by about 3 meV.", "Each mass is that of one parabolic band with as many electrons and the same conductivity or Seebeck coefficient.", "The values without an axis are for grains of all orientations side by side.", "While one sign of carrier conducts, the coefficient depends on how the relaxation time changes with energy, and not on its length. The second set of values has scattering in proportion to the density of states, which in doped crystals missed measurements by more, nearly always falling short, and sometimes had the wrong sign.", "Doping only moves the Fermi level in the static crystal's bands, which is crude at 10²¹ per cm³. Phonon drag and polarons are left out, and whether the crystal can be so doped or so heated isn't calculated.", "The remaining notes are on the crystal's structure and ground state.", "r²SCAN puts Cu's and Ag's filled d levels too high, so such a compound's gap is typically 0.6 to 1.1 eV too narrow, and can close."], "caution": "Some of these results are doubtful; see the notes after them.", "values": {"net_doping_per_cm3": [1e+18, 1e+19, 1e+20, 1e+21], "seebeck_coefficient_microvolt_per_K": {"300 K": [-508, -312, -135, -37], "600 K": [-601, -403, -213, -77], "900 K": [-660, -462, -269, -114]}, "seebeck_coefficient_with_scattering_by_density_of_states_microvolt_per_K": {"300 K": [-457, -263, -96, -13], "600 K": [-546, -349, -163, -27], "900 K": [-597, -400, -207, -49]}, "seebeck_coefficient_by_axis_microvolt_per_K": {"a": {"300 K": [-508, -312, -135, -37], "600 K": [-601, -403, -214, -78], "900 K": [-660, -462, -270, -116]}, "c": {"300 K": [-508, -312, -135, -37], "600 K": [-601, -403, -213, -75], "900 K": [-658, -461, -268, -111]}}, "conductivity_over_relaxation_time_1e18_per_ohm_m_s": {"300 K": [0.085, 0.85, 8.3, 71], "600 K": [0.081, 0.81, 8.0, 69], "900 K": [0.076, 0.76, 7.5, 66]}, "conductivity_over_relaxation_time_by_axis_1e18_per_ohm_m_s": {"a": {"300 K": [0.081, 0.81, 7.9, 67], "600 K": [0.077, 0.77, 7.5, 65], "900 K": [0.073, 0.72, 7.1, 63]}, "c": {"300 K": [0.094, 0.93, 9.2, 78], "600 K": [0.089, 0.89, 8.8, 75], "900 K": [0.084, 0.84, 8.3, 72]}}, "undoped_seebeck_coefficient_microvolt_per_K": {"900 K": -670}, "undoped_seebeck_coefficient_with_scattering_by_density_of_states_microvolt_per_K": {"900 K": -903}, "undoped_seebeck_coefficient_by_axis_microvolt_per_K": {"a": {"900 K": -694}, "c": {"900 K": -631}}, "undoped_conductivity_over_relaxation_time_1e18_per_ohm_m_s": {"900 K": 0.0012}, "undoped_conductivity_over_relaxation_time_by_axis_1e18_per_ohm_m_s": {"a": {"900 K": 0.0011}, "c": {"900 K": 0.0013}}, "undoped_carriers_of_each_sign_per_cm3": {"900 K": 1.3e+16}, "fermi_level_above_the_conduction_band_bottom_eV": {"300 K": [-0.09, -0.03, 0.06, 0.29], "600 K": [-0.23, -0.11, 0.02, 0.27], "900 K": [-0.4, -0.22, -0.03, 0.25]}, "conductivity_mass_in_electron_masses": {"300 K": [0.33, 0.33, 0.34, 0.4], "600 K": [0.35, 0.35, 0.35, 0.41], "900 K": [0.37, 0.37, 0.38, 0.43]}, "seebeck_mass_in_electron_masses": {"300 K": [1.1, 1.1, 1.1, 1.2], "600 K": [1.1, 1.1, 1.2, 1.3], "900 K": [1.2, 1.2, 1.2, 1.4]}, "highest_power_factor_over_relaxation_time_1e10_W_per_m_K2_s": {"300 K": 15, "600 K": 42, "900 K": 86}, "doping_at_that_power_factor_per_cm3": {"300 K": 1e+20, "600 K": 3e+20, "900 K": 1e+21}, "seebeck_coefficient_at_that_power_factor_microvolt_per_K": {"300 K": -135, "600 K": -128, "900 K": -114}, "gap_of_these_bands_eV": 1.64}, "structure": {"cell": {"a": 3.534, "c": 21.439}, "sites": [["Ag", "3a", 0, 0, 0], ["Rh", "3b", 0, 0, 0.5], ["S", "6c", 0, 0, 0.1107]], "relaxed_in": "r²SCAN", "starting_structure": "a calculated one from the Open Quantum Materials Database"}, "ground_state": {"method": "r²SCAN", "program": "dft", "energy_above_hull_meV_per_atom": 0, "magnetic_order": "none"}, "notes_on_the_results": {"notes": ["The bands are r²SCAN's, corrected by a fit to HSE06's own levels at 82 k-points. Near the edges the fit misses a point that is left out of it by about 8 meV, on average.", "The bands have a gap of 1.64 eV, against a gap of 0.91 eV in r²SCAN with spin–orbit coupling.", "Within 0.3 eV of their bottom, the conduction bands have minima at a point near k = (0, 0.3, 0.9) (6 valleys). Here k is in the reciprocal axes of the conventional cell. Valleys with a barrier of under 15 meV between them count as one.", "The undoped values hang on the gap, and the coefficient above all on the assumption that electrons and holes have the same relaxation time. At 900 K they hold only for a perfect crystal, since a real one's defects can outnumber so few carriers. At 900 K the coefficient can be tens of μV/K off, since the sums count no state over 18 kT from the Fermi level. At 300 and 600 K the gap is too wide for the sums to give them.", "The highest power factor is sought among the dopings of 10¹⁷ to 10²¹ per cm³ that give the coefficient the carriers' own sign, and leave the Fermi level within 0.5 eV of the gap. At 900 K it is still rising at one of those limits."]}, "run_times": {"this_property": ["r²SCAN+SOC single point with band energies, 4 runs (4 atoms, 196 k-points): from 9 s (bands at 14 k-points) to 22 s (bands at 66 k-points) on 4 vCPUs (AMD EPYC), summing to 52 s.", "r²SCAN+SOC single point with band energies, 2 runs (4 atoms, 196 k-points): 11 s (bands at 215 k-points) and 15 s (bands at 192 k-points) on 16 vCPUs (AMD EPYC).", "Gaussian-process model of a hybrid's correction to the bands, 4 runs: 1 to 2 s each on 4 vCPUs, summing to 5 s.", "HSE06+SOC single point with band energies, 3 runs (4 atoms, 100 k-points, light settings): from 33 s (bands at 20 k-points) to 42 s (bands at 28 k-points) on 16 vCPUs (AMD EPYC), summing to 1.8 min.", "BoltzTraP2, band interpolation and Boltzmann transport (4 atoms, 4 bands, 403 irreducible k-points): 6 s on 4 vCPUs (Intel Xeon).", "BoltzTraP2, band interpolation and search for valleys (4 atoms, 4 bands, 403 irreducible k-points): 5 s on 4 vCPUs (Intel Xeon).", "Together these used 41 vCPU-minutes."]}}